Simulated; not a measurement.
{"material": "amorphous Al₉₄Y₆ oxide", "family": "amorphous high-κ oxides", "design": {"base": "Al", "second": "Y", "second_percent": 6, "third": null, "third_percent": 0, "fourth": null, "fourth_percent": 0, "nitrogen": 0}, "nominal_atomic_percent": {"Al": 37.6, "O": 60.0, "Y": 2.4}, "method": "One cell of this glass, which learned potentials quenched from the melt and DFT then relaxed. One cell's values scatter about the glass's. Springs kept the hot anions from pairing. So fast a quench leaves more disorder than a real glass has, and the composition may really crystallise or unmix. VASP then calculated the cells in r²SCAN+rVV10 at one k-point, without spin. A cell counts as relaxed if no force is over 0.15 eV/Å. A learned potential proposes how the ions follow a strain or a field, and directions in which it slides are pinned. That can leave one cell's modulus a fifth too high. The moduli are Voigt's averages, an upper bound. Neighbours are counted within 1.32 times the cation's usual distance to its three nearest anions, and their means are over the cations. The mean bond length averages each kind of bond's median. The formation energy is from the elements' crystals and molecules, whose runs had their own cutoff and k-meshes, with no correction. The electrons' responses are plain r²SCAN's. The spectrum is of independent electrons on a finer mesh, with the empty bands raised by HSE06's shift. Tauc's line is fitted where α is 30,000 to 200,000 per cm, and no gap is given where it ends well below the cells' lowest transitions. The index is at 633 nm, from ε∞ in a finite field, with that spectrum's dispersion.", "check_against_measurements": {"summary": "Against measurements on dense films and bulk glasses of oxides and oxynitrides, this method's mean error, and its root-mean-square error in a change, were: density 1% low and 5% (45 cases); Young's modulus 18% low and 21% (29 cases); index 1% high and 3% (34 cases); dielectric constant κ 3% low and 37% (76 cases); Tauc gap 13% low and 23% (31 cases, and 1 with no value). Over amorphous materials of all sorts, they were 1% high and 2% for 50 bond lengths, and 1% high and 13% for 53 coordination numbers. No formation energy or thermal conductivity was compared.", "properties": {"density": {"bar": "met", "least_change_taken_as_resolved": "12%"}, "Young's modulus": {"bar": "missed, with an error in a change of 21% (23% among films), against a bar of 11% and 64% for predicting no change", "least_change_taken_as_resolved": "26%"}, "refractive index": {"bar": "missed, with an error in a change of 4.1% among films, against a bar of 3.5% and 19% for predicting no change", "least_change_taken_as_resolved": "7%"}, "dielectric constant κ": {"bar": "missed, with an error in a change of 37% (45% among films), against a bar of 15% and 90% for predicting no change", "least_change_taken_as_resolved": "57%"}, "Tauc gap": {"bar": "missed, with an error in a change of 23%, against a bar of 9% and 39% for predicting no change", "least_change_taken_as_resolved": "26%"}, "mean bond length": {"bar": "missed, with an error in a change of 2.7% among films, against a bar of 2% and 22% for predicting no change", "least_change_taken_as_resolved": "4%"}, "mean coordination number": {"bar": "missed, with an error in a change of 13% (15% among films), against a bar of 10% and 69% for predicting no change", "least_change_taken_as_resolved": "17%"}}}, "atoms_in_the_cell": {"Al": 38, "O": 60, "Y": 2}, "density_g_per_cm3": 3.28, "youngs_modulus_gpa": 160.311, "mean_coordination": 4.675, "mean_bond_length_angstrom": 1.835, "formation_energy_ev_per_atom": -3.261, "bulk_modulus_gpa": 129.313, "shear_modulus_gpa": 61.974, "failures": [], "structure_from_the_learned_potential": {"cubic_cell_side_angstrom": 10.315, "positions_angstrom": {"Al": [[2.542, 7.164, 2.266], [5.058, 5.983, 3.392], [5.998, 0.942, 1.408], [5.727, 4.321, 0.593], [5.929, 2.95, 3.422], [2.49, 4.595, 0.311], [0.437, 5.549, 1.969], [9.027, 3.773, 4.025], [0.836, 2.737, 5.649], [0.702, 9.368, 9.38], [0.082, 5.054, 9.105], [7.056, 8.465, 6.999], [8.477, 4.996, 6.458], [9.219, 7.365, 7.875], [2.224, 5.932, 5.041], [9.923, 2.017, 8.53], [8.015, 2.086, 6.002], [2.538, 4.131, 7.497], [5.012, 7.917, 5.291], [3.839, 9.125, 9.313], [9.213, 0.347, 0.781], [2.343, 1.145, 7.534], [2.614, 0.699, 0.675], [9.396, 9.551, 5.443], [0.619, 2.484, 2.22], [5.574, 7.041, 0.918], [4.644, 6.471, 8.196], [4.077, 2.192, 9.424], [8.893, 3.754, 0.734], [7.023, 8.967, 9.91], [7.837, 6.917, 4.731], [5.822, 0.714, 7.827], [7.245, 3.185, 8.585], [5.623, 0.255, 4.7], [7.678, 9.15, 2.762], [0.102, 8.652, 3.017], [1.841, 8.001, 7.496], [9.013, 7.365, 0.626]], "O": [[9.235, 9.946, 2.443], [6.34, 10.304, 2.95], [4.836, 1.774, 4.168], [8.281, 1.953, 7.864], [5.798, 2.191, 8.856], [4.043, 5.082, 7.329], [7.326, 3.973, 10.155], [4.191, 9.431, 4.794], [4.285, 7.156, 2.172], [0.589, 9.288, 4.629], [8.059, 7.586, 9.278], [2.346, 9.437, 10.258], [9.581, 5.602, 7.698], [6.215, 1.421, 6.25], [5.281, 8.562, 10.223], [9.409, 2.077, 1.344], [9.014, 0.864, 5.391], [0.317, 2.841, 3.911], [1.944, 4.269, 5.814], [3.32, 7.668, 8.44], [3.866, 6.582, 4.724], [6.223, 7.084, 4.146], [6.494, 9.238, 5.534], [7.379, 0.22, 0.473], [1.833, 8.709, 2.545], [4.145, 0.215, 8.195], [6.751, 9.657, 8.294], [1.285, 3.893, 1.393], [7.467, 2.874, 4.318], [9.351, 3.441, 5.931], [6.095, 2.703, 1.707], [9.699, 3.478, 9.452], [1.64, 5.962, 3.369], [2.108, 1.403, 5.686], [5.121, 4.358, 4.083], [8.927, 8.882, 6.992], [3.527, 2.633, 7.614], [1.603, 9.787, 7.742], [9.872, 7.14, 2.233], [7.837, 6.813, 6.527], [7.008, 4.109, 7.073], [8.559, 8.402, 4.176], [5.461, 7.521, 7.02], [2.027, 6.193, 0.897], [1.554, 7.03, 6.159], [4.054, 3.739, 0.127], [9.26, 4.415, 2.358], [9.783, 8.94, 0.305], [1.809, 1.186, 2.131], [1.806, 4.753, 8.969], [10.164, 0.649, 9.546], [0.497, 7.7, 8.627], [7.315, 7.968, 1.357], [0.926, 2.42, 7.478], [4.41, 0.895, 0.603], [2.373, 1.708, 9.576], [6.004, 5.489, 1.868], [5.339, 5.955, 9.78], [8.614, 5.389, 4.688], [9.678, 5.691, 0.263]], "Y": [[5.015, 3.457, 6.083], [2.4, 0.056, 4.054]]}}, "structure_relaxed_by_dft": {"cubic_cell_side_angstrom": 10.307, "positions_angstrom": {"Al": [[2.539, 7.164, 2.26], [5.055, 5.981, 3.391], [5.991, 0.941, 1.406], [5.719, 4.324, 0.589], [5.918, 2.942, 3.418], [2.49, 4.598, 0.31], [0.435, 5.549, 1.968], [9.02, 3.77, 4.02], [0.825, 2.726, 5.641], [0.698, 9.359, 9.375], [0.086, 5.055, 9.105], [7.053, 8.452, 7.001], [8.473, 4.996, 6.451], [9.213, 7.351, 7.87], [2.224, 5.919, 5.034], [9.923, 2.027, 8.529], [8.008, 2.087, 5.999], [2.52, 4.104, 7.489], [5.01, 7.909, 5.298], [3.833, 9.108, 9.297], [9.201, 0.354, 0.778], [2.342, 1.139, 7.538], [2.608, 0.691, 0.67], [9.4, 9.549, 5.448], [0.617, 2.484, 2.213], [5.568, 7.037, 0.916], [4.633, 6.455, 8.187], [4.076, 2.193, 9.419], [8.882, 3.756, 0.737], [7.019, 8.962, 9.903], [7.841, 6.916, 4.719], [5.815, 0.707, 7.815], [7.236, 3.184, 8.578], [5.616, 0.251, 4.701], [7.677, 9.147, 2.763], [0.108, 8.657, 3.013], [1.831, 7.992, 7.478], [9.003, 7.358, 0.628]], "O": [[9.231, 9.945, 2.435], [6.335, 10.297, 2.948], [4.827, 1.768, 4.169], [8.283, 1.961, 7.86], [5.795, 2.179, 8.849], [4.028, 5.067, 7.322], [7.315, 3.967, 10.147], [4.184, 9.422, 4.805], [4.28, 7.156, 2.171], [0.592, 9.289, 4.623], [8.048, 7.574, 9.269], [2.343, 9.421, 10.245], [9.576, 5.589, 7.695], [6.219, 1.416, 6.243], [5.275, 8.555, 10.21], [9.392, 2.08, 1.344], [9.042, 0.879, 5.412], [0.313, 2.842, 3.902], [1.942, 4.259, 5.8], [3.313, 7.657, 8.416], [3.865, 6.577, 4.725], [6.221, 7.077, 4.149], [6.487, 9.229, 5.539], [7.368, 0.224, 0.473], [1.839, 8.711, 2.542], [4.144, 0.194, 8.172], [6.752, 9.65, 8.287], [1.281, 3.892, 1.387], [7.459, 2.866, 4.313], [9.346, 3.443, 5.919], [6.083, 2.701, 1.703], [9.696, 3.481, 9.458], [1.64, 5.956, 3.36], [2.092, 1.39, 5.692], [5.108, 4.353, 4.071], [8.931, 8.871, 6.989], [3.533, 2.622, 7.613], [1.593, 9.775, 7.738], [9.863, 7.145, 2.234], [7.844, 6.808, 6.518], [7.005, 4.104, 7.063], [8.558, 8.41, 4.178], [5.469, 7.494, 7.019], [2.024, 6.195, 0.892], [1.534, 7.015, 6.146], [4.049, 3.735, 0.129], [9.249, 4.418, 2.356], [9.762, 8.934, 0.297], [1.803, 1.187, 2.121], [1.805, 4.742, 8.964], [10.161, 0.657, 9.543], [0.498, 7.687, 8.623], [7.306, 7.968, 1.355], [0.934, 2.446, 7.479], [4.402, 0.893, 0.604], [2.377, 1.686, 9.551], [5.999, 5.491, 1.866], [5.326, 5.946, 9.772], [8.609, 5.385, 4.679], [9.671, 5.695, 0.267]], "Y": [[5.008, 3.462, 6.073], [2.409, 0.068, 4.05]]}}, "run_times": ["melt and quench on the learned potential PET-MAD-S 1.6 (with VASP's single points, to correct its pressure), 6 runs (100 atoms): 6,319 to 8,165 s each on 4 vCPUs (AMD EPYC).", "r²SCAN+rVV10 relaxation in VASP, 6 runs (100 atoms): 218 to 475 s each on 16 vCPUs (AMD EPYC).", "r²SCAN response to a field in VASP, 4 runs (100 atoms): 601 to 1,425 s each on 16 vCPUs (AMD EPYC, Intel Xeon).", "r²SCAN+rVV10 force constants in VASP, 4 runs (100 atoms): 387 to 879 s each on 16 vCPUs (AMD EPYC).", "r²SCAN+rVV10 elastic constants in VASP, 6 runs (100 atoms): 764 to 1,032 s each on 16 vCPUs (AMD EPYC).", "HSE06 levels in VASP, 4 runs (100 atoms): 126 to 198 s each on 16 vCPUs (AMD EPYC, Intel Xeon).", "r²SCAN optical spectrum in VASP, 4 runs (100 atoms): 409 to 784 s each on 16 vCPUs (AMD EPYC)."]}